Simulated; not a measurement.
{"formula": "GeO2", "space_group": "P4_2/mnm", "property": "the elastic constants, and the bulk, shear and Young's moduli", "method": {"name": "small strains, starting from the crystal as relaxed in MS2", "program": "VASP 6.6.1", "run_in": "MS2", "as_run": ["VASP strained the relaxed crystal, in MS2."], "by_quantity": ["bulk modulus: MS2, Hill's mean"], "in_general": "The cell is strained slightly along each independent direction, its atoms are relaxed, and the elastic constants are read from the stresses, in the ground state's own method and magnetic order. The moduli are Hill's means for a dense polycrystal at 0 K. They say how a perfect crystal gives at first, and nothing of when it yields or breaks. Our DFT code, VASP or ABINIT gives the forces and stresses, and our own scripts fit the constants to them. Outside our DFT code they also relax the atoms, and they correct VASP's stress for its cutoff."}, "notes": ["VASP strained the relaxed crystal, in MS2."], "values": {"bulk_modulus_in_GPa": 240, "shear_modulus_in_GPa": 145, "Young's_modulus_in_GPa": 361}, "structure": {"cell": {"a": 4.405, "c": 2.862}, "sites": [["Ge", "2a", 0, 0, 0], ["O", "4f", 0.3066, 0.3066, 0]], "relaxed_in": "MS2", "starting_structure": "a measured one from the Crystallography Open Database"}, "notes_on_the_results": {"notes": ["Elastic constants in GPa (atoms relaxed under strains of about 1%, x along a and y in the plane of a and b): C₁₁ = 308, C₁₂ = 164, C₁₃ = 180, C₃₃ = 591, C₄₄ = 155, C₆₆ = 248.", "A polycrystal, by Hill's mean: bulk modulus 240 GPa, shear modulus 145 GPa, Young's modulus 361 GPa, Poisson's ratio 0.25."]}, "run_times": {"this_calculation": ["The learned potential PET-OMat, finite-difference Hessian to precondition DFT's relaxation, 4 runs (6 atoms): 8 to 10 s each on 4 vCPUs (AMD EPYC), summing to 36 s.", "VASP, MS2 relaxation in a fixed cell for the elastic constants, 4 runs (6 atoms, 320 k-points): from 98 s (2 steps) to 4.1 min (4 steps) on 16 vCPUs, summing to 11 min.", "Together these used 3.0 vCPU-hours."]}}